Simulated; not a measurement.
{"material": "amorphous Ta₀.₈Sn₀.₂O₂.₄ on monolayer WSe₂", "family": "amorphous insulators on monolayer channels", "design": {"channel": "WSe2", "host": "Ta", "guest": "Sn", "share": 0.2, "nitrogen": 0}, "what": "one cell of amorphous Ta₀.₈Sn₀.₂O₂.₄", "formula": "Sn6Ta24O72", "method": "Quenched from the melt with the learned potential PET-MAD, which also gave the vibrations, and relaxed with its cell in r²SCAN (our DFT code). The gap with vibrations is from one snapshot, so its difference from the gap at rest is noisy. A gap is at Γ. It passes over one filled level for every 20 anions, and up to as many empty ones that are spread over fewer than ten atoms. The optical permittivity is from r²SCAN in VASP.", "check_against_measurements": {"summary": "This method failed its check, against 20 barriers for holes by photoemission on MoS₂ and WS₂ of one or more layers. A change of insulator was 1.31 eV off (root mean square), where 0.5 was allowed and predicting no change gives 1.28. The values were 1.0 eV off, and the worst, one each of TiO₂ and ZnO, 2.5 eV. Three changes of channel on silica were 0.95 eV off, against 0.57. Six conduction edges by internal photoemission were from 0.4 eV too low to 1.4 eV too high. These figures are from before hydrogen was tethered to the anions in the melt. The channel's gap, which the barrier for electrons subtracts, is unchecked, as are the density, the permittivity and the bonds.", "properties": {}}, "caveats": ["By our own rule, a cell is partly crystallised if its cations' strongest Bragg peak is over half a perfect crystal's. Glassy ones have 0.15 to 0.4 of it, and some lie between.", "The hybrid's gaps of these glasses can miss those of real films by about 2 eV either way. Silica's is 9.9 eV against a measured 8.9 (Afanas'ev and Stesmans, 2000)."], "quench_ps": 13.8, "partly_crystallised": false, "density_g_cm3": 6.33, "optical_permittivity_zz": 3.667, "gap_ev": {"r2scan": 3.462, "hse06": 4.504, "dielectric_dependent_pbe0": 5.482, "dielectric_dependent_pbe0_with_vibrations": 5.713}, "cations": {"Sn": {"anions_around": 5.167, "median_bond_angstrom": 2.014}, "Ta": {"anions_around": 5.583, "median_bond_angstrom": 1.94}}, "largest_force_left_ev_angstrom": 0.042, "structure_from_learned_potential": {"lattice_angstrom": [[11.816, 0.0, 0.0], [0.0, 11.816, 0.0], [0.0, 0.0, 11.816]], "sites_fractional": [["Sn", 0.9613, 0.1517, 0.4571], ["O", 0.7858, 0.6228, 0.7649], ["Ta", 0.9417, 0.3754, 0.6858], ["O", 0.4449, 0.758, 0.2555], ["Ta", 0.0911, 0.3916, 0.3115], ["O", 0.5332, 0.1395, 0.0665], ["O", 0.2728, 0.5843, 0.9047], ["Ta", 0.1967, 0.4833, 0.7944], ["O", 0.0679, 0.3632, 0.151], ["O", 0.7897, 0.3953, 0.7444], ["O", 0.0247, 0.1962, 0.0086], ["Ta", 0.5537, 0.4783, 0.0117], ["O", 0.4542, 0.9712, 0.1846], ["O", 0.9446, 0.3188, 0.8456], ["O", 0.2314, 0.0214, 0.1509], ["Ta", 0.6028, 0.7013, 0.5314], ["Ta", 0.3773, 0.2667, 0.3689], ["Ta", 0.1036, 0.9575, 0.2346], ["Sn", 0.8871, 0.6895, 0.6422], ["Sn", 0.9127, 0.0744, 0.01], ["O", 0.2982, 0.1652, 0.6831], ["O", 0.6962, 0.2353, 0.2365], ["O", 0.3597, 0.2076, 0.2079], ["O", 0.4836, 0.2377, 0.7807], ["O", 0.3695, 0.7607, 0.0452], ["O", 0.4865, 0.9265, 0.975], ["O", 0.3262, 0.1509, 0.9615], ["O", 0.0517, 0.802, 0.2463], ["O", 0.6421, 0.5395, 0.1614], ["Sn", 0.5938, 0.4842, 0.3145], ["O", 0.9537, 0.5285, 0.6275], ["O", 0.4325, 0.8155, 0.749], ["Ta", 0.7838, 0.367, 0.9054], ["Ta", 0.6776, 0.1879, 0.0892], ["O", 0.7827, 0.2081, 0.9477], ["O", 0.4147, 0.2839, 0.5272], ["O", 0.9934, 0.7273, 0.786], ["Ta", 0.0731, 0.6571, 0.182], ["Ta", 0.0426, 0.3512, 0.9937], ["O", 0.0371, 0.5515, 0.2914], ["Ta", 0.6702, 0.2228, 0.4068], ["O", 0.799, 0.1299, 0.4202], ["O", 0.0085, 0.7128, 0.5272], ["Ta", 0.1103, 0.592, 0.5324], ["O", 0.4973, 0.024, 0.7255], ["O", 0.4401, 0.3629, 0.971], ["O", 0.0331, 0.0386, 0.3447], ["O", 0.5231, 0.183, 0.3594], ["O", 0.6876, 0.3824, 0.4097], ["Ta", 0.5365, 0.9065, 0.8284], ["O", 0.9991, 0.2735, 0.35], ["O", 0.831, 0.8471, 0.6832], ["O", 0.9201, 0.6362, 0.1073], ["O", 0.8406, 0.7578, 0.9548], ["O", 0.1594, 0.5439, 0.0956], ["Ta", 0.3001, 0.615, 0.057], ["O", 0.0754, 0.099, 0.5678], ["O", 0.9125, 0.9728, 0.8799], ["O", 0.3288, 0.4049, 0.7617], ["Ta", 0.4906, 0.8321, 0.1212], ["Ta", 0.2326, 0.0852, 0.5627], ["O", 0.5878, 0.8526, 0.5705], ["O", 0.6203, 0.1956, 0.5639], ["O", 0.6459, 0.7846, 0.1166], ["O", 0.2377, 0.8905, 0.3369], ["O", 0.0068, 0.9822, 0.1147], ["O", 0.7555, 0.6815, 0.5314], ["O", 0.6875, 0.9799, 0.8391], ["Ta", 0.8004, 0.8705, 0.8326], ["O", 0.917, 0.2689, 0.5771], ["Ta", 0.3587, 0.2811, 0.8679], ["Sn", 0.7551, 0.6641, 0.0813], ["O", 0.2204, 0.6505, 0.4344], ["Ta", 0.9885, 0.6699, 0.9285], ["O", 0.5651, 0.6136, 0.6606], ["Ta", 0.6359, 0.6014, 0.8054], ["O", 0.5207, 0.6124, 0.9293], ["O", 0.7211, 0.551, 0.9641], ["O", 0.2414, 0.3587, 0.326], ["Ta", 0.3697, 0.0937, 0.1088], ["O", 0.4117, 0.766, 0.483], ["O", 0.7712, 0.0579, 0.0979], ["Ta", 0.3128, 0.758, 0.3523], ["O", 0.6146, 0.4408, 0.8479], ["O", 0.6602, 0.3479, 0.0337], ["O", 0.187, 0.5904, 0.6726], ["O", 0.8889, 0.4153, 0.0168], ["O", 0.4207, 0.0522, 0.5306], ["O", 0.5754, 0.6265, 0.3929], ["O", 0.2415, 0.6869, 0.2127], ["Sn", 0.4195, 0.8944, 0.5985], ["O", 0.1021, 0.3815, 0.7112], ["O", 0.4536, 0.4036, 0.3189], ["Ta", 0.4766, 0.1713, 0.6304], ["O", 0.2616, 0.1558, 0.4209], ["O", 0.1926, 0.351, 0.92], ["O", 0.0918, 0.4488, 0.4704], ["O", 0.2529, 0.9303, 0.5929], ["O", 0.047, 0.5216, 0.8952], ["O", 0.644, 0.7742, 0.8377], ["O", 0.4206, 0.5266, 0.1054], ["O", 0.0979, 0.7354, 0.0154]]}, "structure_after_r2scan": {"lattice_angstrom": [[11.625, -0.001, 0.061], [-0.001, 11.968, 0.047], [0.061, 0.047, 11.704]], "sites_fractional": [["Sn", 0.9669, 0.1495, 0.4683], ["O", 0.7808, 0.6197, 0.7465], ["Ta", 0.9387, 0.3806, 0.6871], ["O", 0.4393, 0.7462, 0.2479], ["Ta", 0.0993, 0.3839, 0.3165], ["O", 0.5219, 0.1381, 0.0796], ["O", 0.2719, 0.5885, 0.892], ["Ta", 0.1966, 0.4836, 0.7879], ["O", 0.1069, 0.3404, 0.1563], ["O", 0.7852, 0.3916, 0.7617], ["O", 0.0307, 0.1764, 0.013], ["Ta", 0.5454, 0.4701, 0.9948], ["O", 0.4402, 0.9589, 0.1794], ["O", 0.9566, 0.3201, 0.8502], ["O", 0.2138, 0.0161, 0.159], ["Ta", 0.5943, 0.7084, 0.5198], ["Ta", 0.384, 0.2672, 0.3789], ["Ta", 0.0903, 0.9459, 0.2467], ["Sn", 0.8821, 0.6973, 0.6279], ["Sn", 0.9038, 0.0644, 0.0141], ["O", 0.2995, 0.1747, 0.7204], ["O", 0.7016, 0.241, 0.2319], ["O", 0.3491, 0.191, 0.2313], ["O", 0.4958, 0.2592, 0.7849], ["O", 0.3641, 0.7617, 0.0348], ["O", 0.5049, 0.9232, 0.9726], ["O", 0.3205, 0.1519, 0.9716], ["O", 0.0384, 0.7894, 0.2447], ["O", 0.6464, 0.5251, 0.1526], ["Sn", 0.6016, 0.4819, 0.3105], ["O", 0.9475, 0.5322, 0.6247], ["O", 0.4348, 0.854, 0.7432], ["Ta", 0.8038, 0.3641, 0.9206], ["Ta", 0.6703, 0.1836, 0.09], ["O", 0.7941, 0.2022, 0.9608], ["O", 0.4238, 0.2895, 0.5364], ["O", 0.9732, 0.7439, 0.7854], ["Ta", 0.0586, 0.6472, 0.1761], ["Ta", 0.0556, 0.3268, 0.0063], ["O", 0.0292, 0.5336, 0.2817], ["Ta", 0.6814, 0.2274, 0.405], ["O", 0.8059, 0.1285, 0.4202], ["O", 0.0106, 0.7106, 0.5165], ["Ta", 0.1057, 0.5842, 0.5285], ["O", 0.5402, 0.0564, 0.7385], ["O", 0.4299, 0.357, 0.9735], ["O", 0.0342, 0.0241, 0.3694], ["O", 0.5327, 0.1795, 0.3712], ["O", 0.7011, 0.3854, 0.4051], ["Ta", 0.5546, 0.9254, 0.8234], ["O", 0.0119, 0.2607, 0.3518], ["O", 0.8346, 0.8567, 0.6651], ["O", 0.9088, 0.63, 0.091], ["O", 0.8229, 0.7491, 0.944], ["O", 0.1462, 0.5399, 0.0821], ["Ta", 0.2891, 0.6199, 0.0468], ["O", 0.0743, 0.1114, 0.5922], ["O", 0.9346, 0.9631, 0.8863], ["O", 0.3287, 0.4041, 0.7586], ["Ta", 0.4914, 0.8257, 0.1126], ["Ta", 0.2353, 0.1009, 0.5898], ["O", 0.5804, 0.8622, 0.5432], ["O", 0.6427, 0.2129, 0.5699], ["O", 0.649, 0.7836, 0.1353], ["O", 0.229, 0.8741, 0.3369], ["O", 0.9835, 0.9812, 0.1367], ["O", 0.7503, 0.6894, 0.5164], ["O", 0.7147, 0.9799, 0.8505], ["Ta", 0.8224, 0.8682, 0.8226], ["O", 0.9118, 0.2753, 0.5787], ["Ta", 0.3509, 0.2731, 0.8616], ["Sn", 0.7318, 0.6549, 0.0653], ["O", 0.2201, 0.6294, 0.4242], ["Ta", 0.982, 0.6678, 0.9252], ["O", 0.5574, 0.6382, 0.6593], ["Ta", 0.6347, 0.6246, 0.8037], ["O", 0.5791, 0.6485, 0.9686], ["O", 0.737, 0.5214, 0.9445], ["O", 0.2534, 0.3677, 0.3445], ["Ta", 0.357, 0.0882, 0.1194], ["O", 0.3993, 0.7636, 0.482], ["O", 0.7547, 0.0496, 0.0987], ["Ta", 0.3072, 0.7445, 0.3443], ["O", 0.5445, 0.4897, 0.8364], ["O", 0.6506, 0.3379, 0.0106], ["O", 0.1891, 0.5901, 0.6646], ["O", 0.9101, 0.3985, 0.0394], ["O", 0.4227, 0.0657, 0.5577], ["O", 0.5608, 0.6152, 0.3936], ["O", 0.2294, 0.6795, 0.2041], ["Sn", 0.4125, 0.8993, 0.5829], ["O", 0.1013, 0.3829, 0.7012], ["O", 0.467, 0.3897, 0.3079], ["Ta", 0.5018, 0.1859, 0.6414], ["O", 0.259, 0.1678, 0.4472], ["O", 0.1919, 0.3507, 0.9136], ["O", 0.0798, 0.4416, 0.4723], ["O", 0.2464, 0.9446, 0.5929], ["O", 0.0398, 0.5326, 0.8708], ["O", 0.6497, 0.7893, 0.8054], ["O", 0.4164, 0.5346, 0.0852], ["O", 0.0947, 0.7323, 0.0098]]}, "run_times": ["r²SCAN and HSE06 on the channel in our DFT code, 2 runs (3 to 12 atoms): 24 to 45 s each on 16 vCPUs (AMD EPYC, Intel Xeon).", "melt, quench and vibrations of the glass with PET-MAD, 6 runs (102 atoms): 1,442 to 3,278 s each on 4 vCPUs (AMD EPYC, Intel Xeon).", "r²SCAN relaxation of the glass in our DFT code, 6 runs (102 atoms): 139 to 567 s each on 16 vCPUs (AMD EPYC).", "levels of the glass in our DFT code, once with HSE06 and twice with dielectric-dependent PBE0, 6 runs (102 atoms): 255 to 603 s each on 16 vCPUs (AMD EPYC).", "melt and quench of the film with PET-MAD, 16 runs (131 atoms): 1,231 to 3,398 s each on 4 vCPUs (AMD EPYC, Intel Xeon).", "relaxation of the sheet on the film with PET-MAD and D3, 16 runs (167 atoms): 422 to 732 s each on 4 vCPUs (AMD EPYC).", "r²SCAN+rVV10 relaxation of the stack in our DFT code, 16 runs (167 atoms): 86 to 180 s each on 16 vCPUs (AMD EPYC, Intel Xeon)."]}